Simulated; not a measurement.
{"formula": "Ni", "space_group": "Fm-3m", "property": "the elastic constants, and the bulk, shear and Young's moduli", "method": {"name": "small strains, starting from the crystal as relaxed in rVV10", "program": "VASP 6.6.1", "run_in": "rVV10", "as_run": ["VASP strained the relaxed crystal, in rVV10."], "in_general": "The cell is strained slightly along each independent direction, its atoms are relaxed, and the elastic constants are read from the stresses, in the ground state's own method and magnetic order. The moduli are Hill's means for a dense polycrystal at 0 K. They say how a perfect crystal gives at first, and nothing of when it yields or breaks. Our DFT code, VASP or ABINIT gives the forces and stresses, and our own scripts fit the constants to them. Outside our DFT code they also relax the atoms, and they correct VASP's stress for its cutoff."}, "notes": ["VASP strained the relaxed crystal, in rVV10."], "values": {"bulk_modulus_in_GPa": 200, "shear_modulus_in_GPa": 94, "Young's_modulus_in_GPa": 243}, "structure": {"cell": {"a": 3.536}, "sites": [["Ni", "4a", 0, 0, 0]], "relaxed_in": "rVV10", "starting_structure": "a measured one from the Crystallography Open Database"}, "notes_on_the_results": {"notes": ["Elastic constants in GPa (atoms relaxed under strains of about 2%): C₁₁ = 277, C₁₂ = 161, C₄₄ = 129.", "A polycrystal, by Hill's mean: bulk modulus 200 GPa, shear modulus 93.6 GPa, Young's modulus 243 GPa, Poisson's ratio 0.30."]}, "run_times": {"this_calculation": ["The learned potential PET-OMat, finite-difference Hessian to precondition DFT's relaxation, 3 runs (1 atom): 1 to 2 s each on 4 vCPUs (Intel Xeon), summing to 4 s.", "VASP, rVV10 relaxation in a fixed cell for the elastic constants, 3 runs (1 atom, 32×32×32 k-mesh, spin-polarised, 1 step): 50 s to 4.0 min each on 16 vCPUs, summing to 8.8 min.", "Together these used 2.4 vCPU-hours."]}}